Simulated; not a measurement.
{"formula": "Sc4IrSb", "space_group": "P2_1/m", "property": "relaxed structure and formation energy", "method": {"name": "r²SCAN", "program": "dft", "known_error": "On alloys and other crystals with few anions or none in our tests, it missed measured formation enthalpies by 0.05 eV per atom and volumes by 1.5% on average. Its competing phases and elements may have used any of our builds. Put on one zero, their energies agreed within 0.13 meV per atom in nine of ten, but about one magnetic run in fifty ended in another state."}, "notes": ["A learned potential took the relaxation's first steps, and DFT finished it. No distortion of lower symmetry was looked for, except any that an order of spins or orbitals brings, so the crystal may be unstable against one.", "The values with spin–orbit coupling rest on a further run, with no atom moved and the spins started along c. All the others leave it out.", "The hull is built from a list of measured and predicted phases of these elements, in the same method. Most of those were relaxed by a learned potential and then loosely by DFT, which in a few left the potential's cell as it was.", "In our tests the cohesive energies of 22 transition metals missed by 0.4 eV per atom on average, and a compound carries its elements' errors in proportion.", "The states at the Fermi level are averaged over about 0.1 eV.", "A label such as Sc1 counts that element's sites, in the structure's order.", "The formation energy is relative to hcp Sc (ferromagnetic in r²SCAN, unlike the real metal; the moments lower that metal by about 40 meV per Sc atom), fcc Ir and rhombohedral Sb.", "Our list of phases has no other structure of this formula, so none was compared."], "caution": "Some of these results are doubtful; see the notes after them.", "structure": {"cell": {"a": 5.319, "b": 6.056, "c": 8.066, "beta": 99.36}, "sites": [["Sc", "2e", 0.1438, 0.25, 0.0524], ["Sc", "2e", 0.7898, 0.25, 0.657], ["Sc", "4f", 0.3204, 0.5091, 0.7469], ["Ir", "2e", 0.6389, 0.25, 0.9626], ["Sb", "2e", 0.2271, 0.25, 0.4233]], "relaxed_in": "r²SCAN", "before_relaxation": {"source": "a calculated one from the Alexandria database", "space_group": "P2_1/m", "cell": {"a": 5.262, "b": 6.091, "c": 8.118, "beta": 99.55}, "sites": [["Sc", "2e", 0.1473, 0.25, 0.0538], ["Sc", "2e", 0.7835, 0.25, 0.6525], ["Sc", "4f", 0.3178, 0.5103, 0.746], ["Ir", "2e", 0.6399, 0.25, 0.9599], ["Sb", "2e", 0.2242, 0.25, 0.4229]]}}, "values": {"formation_energy_eV_per_atom": -0.786, "energy_above_hull_meV_per_atom": 98, "cohesive_energy_eV_per_atom": 5.08, "band_gap_eV": 0.0, "states_at_fermi_level_per_eV_per_atom": 0.78, "unenhanced_sommerfeld_coefficient_mJ_per_K2_per_mol_of_atoms": 1.85, "density_g_per_cm3": 6.4, "volume_Å3_per_atom": 21.36, "magnetic_order": "ferromagnetic", "kind_of_order_is_decided_in_this_method": false, "net_moment_μB_per_formula_unit": 1.11, "formation_energy_with_spin_orbit_eV_per_atom": -0.784, "band_gap_with_spin_orbit_eV": 0.0, "states_at_fermi_level_with_spin_orbit_per_eV_per_atom": 0.8, "dimensions_of_bonding": 3, "is_polar": false, "nearest_neighbours_Å": {"Sc–Ir": 2.67, "Sc–Sb": 2.95}, "neighbours": {"Sc1": "4 Ir (1 at 2.67, 1 at 2.84 and 2 at 3.25 Å), 1 Sb at 2.95 Å and 9 Sc at 3.19 to 3.49 Å", "Sc2": "1 Ir at 2.71 Å, 4 Sb (2 at 3.09, 1 at 3.22 and 1 at 3.27 Å) and 7 Sc at 3.13 to 3.53 Å", "Sc3": "2 Ir at 2.72 and 2.74 Å, 8 Sc at 2.92 to 3.53 Å and 3 Sb (1 at 3.02, 1 at 3.30 and 1 at 3.35 Å)", "Ir": "9 Sc (7 at 2.67 to 2.84 and 2 at 3.25 Å)", "Sb": "11 Sc at 2.95 to 3.35 Å"}, "shortest_distances_of_other_pairs_Å": {"Ir–Ir": 3.46}, "lowest_mixture_of_other_formulas": [{"formula": "Sc5IrSb2", "space_group": "Pnma", "share_of_atoms": 0.571, "formation_energy_eV_per_atom": -0.968, "structure_is_by_analogy": true}, {"formula": "Sc11Ir4", "space_group": "Fm-3m", "share_of_atoms": 0.357, "formation_energy_eV_per_atom": -0.746, "structure_is_from": "the Materials Project"}, {"formula": "Sc2Sb", "space_group": "P4/nmm", "share_of_atoms": 0.071, "formation_energy_eV_per_atom": -0.899, "structure_is_from": "the Materials Project"}], "energy_above_that_mixture_meV_per_atom": 98}, "notes_on_the_results": {"notes": ["The magnetic order is undecided, since the lowest states are too close to rank with confidence. DFT often gives a metal weak moments that the real one lacks, so this one's may not be real."]}, "run_times": {"relaxation_and_ground_state": ["The learned potential PET-MAD, first guess at the structure, which DFT may not use (12 atoms): 12 s on 4 vCPUs (AMD EPYC).", "r²SCAN single point, 2 runs (12 atoms): 24 s (126 k-points, light settings) and 43 s (40 k-points, spin-polarised) on 4 vCPUs (Intel Xeon).", "r²SCAN single point, 19 runs (spin-polarised): from 18 s (12 atoms, 140 k-points, light settings) to 4.2 min (48 atoms, 40 k-points, light settings) on 16 vCPUs, summing to 22 min.", "r²SCAN relaxation, 2 runs (spin-polarised, 6 steps): 73 s (12 atoms, 144 k-points) and 1.8 min (24 atoms, 72 k-points) on 16 vCPUs (Intel Xeon).", "r²SCAN single point with band energies (12 atoms, 360 k-points, bands at 272 k-points, spin-polarised): 1.8 min on 16 vCPUs (Intel Xeon).", "r²SCAN single point with density of states (12 atoms, 72 k-points, 576-point k-mesh for the density of states, spin-polarised): 30 s on 16 vCPUs (Intel Xeon).", "r²SCAN+SOC single point with density of states (12 atoms, 72 k-points, 576-point k-mesh for the density of states): 3.3 min on 16 vCPUs (Intel Xeon).", "Together these used 8.3 vCPU-hours."]}}